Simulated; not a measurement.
{"formula": "MgTiSiO5", "space_group": "Cc", "property": "refractive index and optical absorption", "method": {"name": "r²SCAN by independent particles, moved to HSE06's gap, without excitons, local fields, phonons or spin–orbit coupling", "program": "dft", "known_error": "In our tests on 54 crystals with direct gaps over 1.2 eV, it missed the refractive index measured below the gap by 3% on average, while Abbe numbers were about a quarter too high, and absorption near the edge was often only half the measured."}, "notes": ["The onsets share the error of HSE06's gap. In our tests on 35 oxides of early transition metals to which it gave over 4 eV, HSE06's gap was always wider than the measured one, mostly an edge of absorption, by 1.0 eV on average.", "Coordinates of k are in the reciprocal axes of the conventional cell.", "The remaining notes are on the crystal's structure and ground state.", "In a wide-gap oxide of Ti, V, Nb, Ta, Mo or W, the gap in r²SCAN is typically 0 to 15% below the measured edge of absorption, by our tests."], "caution": "The crystal's structure or ground state is in some doubt; see the notes after the results.", "structure": {"cell": {"a": 6.817, "b": 8.139, "c": 7.076, "beta": 115.12}, "sites": [["Mg", "4a", 0, 0.1771, 0], ["Ti", "4a", 0.0668, 0.5108, 0.3018], ["Si", "4a", 0.0835, 0.1583, 0.5641], ["O", "4a", 0.0221, 0.2549, 0.7336], ["O", "4a", 0.0647, 0.4149, 0.0656], ["O", "4a", 0.1728, 0.2883, 0.4447], ["O", "4a", 0.2486, 0.0078, 0.681], ["O", "4a", 0.3795, 0.447, 0.901]], "relaxed_in": "r²SCAN", "starting_structure": "a calculated one from the Alexandria database"}, "values": {"refractive_index_at_long_wavelengths": 1.9, "electronic_permittivity": 3.59, "refractive_index_at_589_nm": 1.94, "refractive_index_at_589_nm_by_polarisation": {"along b": 1.9, "nearly perpendicular to the bc plane": 1.9, "at 4° from c": 2.03}, "birefringence_at_long_wavelengths": 0.109, "birefringence_at_589_nm": 0.13, "abbe_number": 27, "onset_of_direct_absorption_at_1_per_μm_eV": 4.83, "onset_above_band_gap_eV": 0.1, "onset_of_direct_absorption_at_10_per_μm_eV": 5.0, "direct_absorption_at_589_nm_per_μm": 0, "efficiency_of_an_ideal_solar_cell_0.5_μm_thick_by_direct_absorption_percent": 0.0}, "ground_state": {"method": "r²SCAN", "program": "dft", "energy_above_hull_meV_per_atom": 62, "magnetic_order": "none"}, "notes_on_the_results": {"notes": ["Every transition is moved up by 1.27 eV, which makes the least direct gap 4.77 eV, as in HSE06. The band gap in HSE06 is 4.73 eV, and without phonons nothing is absorbed between the two.", "The transition across r²SCAN's least direct gap, at a point near k = (0.19, 0, 0.05), is weak: its Kane energy 2|p|²/m is 0.03 eV, as a mean over polarisations. No transition at that point up to 3.0 eV higher has a mean Kane energy of 1 eV.", "Some polarisation reaches 1 per μm at 4.80 eV, and at 4.90 eV all of them do, a spread of 0.09 eV. The first polarisation lies along b and the last perpendicular to the bc plane, 90° apart.", "Up to 12 eV, the mean ε₂, smoothed by 0.1 eV, has peaks of 4.6 at 5.8 eV and 3.5 at 8.9 eV.", "The remaining notes are on the crystal's structure and ground state.", "The crystal's relaxation moved far from the starting structure."]}, "run_times": {"this_property": ["HSE06 single point with band energies (16 atoms, 45 k-points, bands at 9 k-points): 28 s on 16 vCPUs (AMD EPYC).", "r²SCAN single point with independent-particle optics, 2 runs (16 atoms, 96 k-points): 31 s (1 k-point for the optics, 34 empty bands) and 6.1 min (52 empty bands, k·p interpolation between the k-points) on 4 vCPUs (AMD EPYC).", "Together these used 34 vCPU-minutes."]}}